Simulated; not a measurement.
{"subject": "Diffusion of one Co adatom on one layer of pseudomorphic Ru on Mo(110)", "series": ["Adatoms on one layer of pseudomorphic Ru on Mo(110), in which the adatom changes", "Co adatoms on Mo(110), with a pseudomorphic cap beneath them, in which the cap changes"], "substrate": "The cell has Mo₄₈Ru₁₆ and one adatom, in 10.89 × 10.89 Å at 109°, and is 22.2 Å high. It was cut from the bcc crystal (a = 3.143 Å in r²SCAN+rVV10), with close-packed rows along x, and its lowest 32 atoms are held. The added element's arrangement is a chosen model, begun on the sites that continue the metal's own stacking, and wasn't compared with others, such as mixed, clustered or misfitted ones. The clean slab was relaxed in each semilocal method, also from one random shake, which found nothing lower by over 0.02 eV. No other reconstruction was tried, whatever the real face does.", "method": {"r²SCAN+rVV10": "Plane-wave PAW in the DFT code, with a cutoff of 510 eV (the middle of a smooth one), 3 × 3 k-points centred on Γ, Gaussian smearing of 0.15 eV extrapolated to zero, and a dipole correction. Spin is collinear, with a free moment. Each site and saddle is converged to 0.03 eV/Å on DFT's own forces, and each saddle's DFT curvature along its path is negative or nearly zero, unless a doubt says otherwise. Forces had an SCF tolerance of 1e-6 eV an atom, which is looser than the default. Each energy had the default, and the program's search for lower electronic states.", "PBEsol": "Converged in the same way at its own lattice constant (-0.4%), with a cutoff of 420 eV. Its points began at r²SCAN+rVV10's, and it had no search of its own for other sites or paths.", "RPBE": "Converged in the same way at its own lattice constant (+1.0%), with a cutoff of 420 eV. Its points began at r²SCAN+rVV10's, and it had no search of its own for other sites or paths.", "search": "The learned potential PET-OMat-S v1.0.0, corrected to this case's 197 r²SCAN+rVV10 points, proposed the structures. From 13 unlike places it found 16 sites and traced 42 paths between sites, and 3 exchanges with one surface atom, of which DFT followed the lowest if it came within about 0.6 eV of the hops. Every energy here is DFT's, but which sites a saddle joins, and the stability of each point in other directions, rest on that corrected potential.", "left_out": "The energies have no zero-point or thermal part, and no spin–orbit coupling. The cell is neutral, and the surface has no defects but those named."}, "known_errors": ["No measurement on a strained, capped, alloyed or partly covered metal was compared. Against 87 measured barriers on flat faces, mostly of metals, r²SCAN+rVV10's median error is 26% (0.08 eV), more often too high than too low, which misses our mark of 20%. Between cases that share an adatom or a substrate and differ by over 0.1 eV, it has the right order in 169 of 186 pairs, with a mean error of 47% of the mean difference. The measurements have errors too, and those of different laboratories sometimes differ severalfold. On the 67 that all three have, the median errors are 25% in r²SCAN+rVV10, 26% in PBEsol and 19% in RPBE.", "Against 26 measured adsorption energies of metal atoms, nearly all on metals, r²SCAN+rVV10's median error is 26% (0.53 eV; always guessing the measured median gives 15%), and it binds too strongly in 21. That misses our mark of 10%.", "A harder search from other starts, begun on another potential, was made for 24 random cases of this sort. It changed none of 31 barriers by over 0.03 eV, and 2 more had a value in only one of the searches. Rearranged structures are only met by chance, and it met one over 0.1 eV below the usual search's lowest in 1 of those cases. In one its lowest site was 1.6 eV (20%) higher.", "In 15 random cases on flat metals, two more layers with a finer k-mesh and more vacuum changed barriers by a mean of 0.01 eV (2% of their mean size) and at most 0.03 eV, and adsorption energies by a mean of 0.04 eV (1% or less of their mean size) and at most 0.14 eV. In 1 case the larger cell gave no barrier. In one more the two cells' lowest sites were unlike structures, 2.8 eV apart.", "In 11 random cases on flat metals, a wider cell changed barriers by a mean of 0.01 eV (3% of their mean size) and at most 0.07 eV, and adsorption energies by a mean of 0.04 eV (1% of their mean size) and at most 0.11 eV. In one more the two cells' lowest sites were unlike structures, 1.1 eV apart."], "meanings": "An adsorption energy is from the clean slab and the free atom, and is negative where the atom binds. A barrier for hopping is the highest saddle on the lowest route that was found from the adatom's lowest site to a copy of it, less that site's energy. A structure counts as rearranged, and not as a site, if an atom of the slab has left its place, or if the adatom lies over 2 Å below where it would touch the slab from above (by covalent radii). In an exchange the adatom takes a surface atom's place, and that atom becomes the adatom. Its barrier also counts from the lowest site.", "doubts": ["Some of these results are doubtful; see the notes after them."], "energies_eV": {"barrier for hopping, in the easiest direction": {"r²SCAN+rVV10": 0.529, "PBEsol": 0.441}, "barrier for exchange with a surface atom": {"r²SCAN+rVV10": 0.752, "PBEsol": 0.551}, "adsorption energy": {"r²SCAN+rVV10": -4.163, "PBEsol": -4.924}}, "not_found": ["The barrier for hopping in the easiest direction isn't given in RPBE, as a structure that it uses has a whole endless row of the surface slid along, which only so small a cell allows.", "The barrier for exchange with a surface atom isn't given in RPBE, as a structure that it uses has a whole endless row of the surface slid along, which only so small a cell allows.", "The adsorption energy isn't given in RPBE, as a structure that it uses has a whole endless row of the surface slid along, which only so small a cell allows."], "agreement_between_methods": ["The barrier for hopping spans 0.088 eV among these 2 methods, or 18% of their mean size.", "The adsorption energy spans 0.761 eV among these 2 methods, or 17% of their mean size.", "Of the easiest hop and exchange, the easiest hop is lower in r²SCAN+rVV10 and PBEsol.", "They agree on the sign of each energy that more than one of them gives."], "rates_per_second": {"about": "At 25, 100, 250 and 400 °C, for crossing one copy of that saddle from the site that its barrier counts from, by transition-state theory with no tunnelling or recrossing. The prefactors haven't been checked against measurements, and an error of 0.1 eV in a barrier changes a rate 49-fold at 25 °C and 5.6-fold at 400 °C.", "hopping, in the easiest direction": {"prefactor": "6.2e12, 7.8e12, 1.1e13, 1.4e13 (assumed to be kT/h, so these rates may be tenfold off or more)", "r²SCAN+rVV10": "7.1e3, 5.6e5, 8.7e7, 1.5e9", "PBEsol": "2.2e5, 8.6e6, 6.2e8, 7.0e9", "fastest_over_slowest": "31, 15, 7, 4.6"}, "exchange with a surface atom": {"prefactor": "6.2e12, 7.8e12, 1.1e13, 1.4e13 (assumed to be kT/h, so these rates may be tenfold off or more)", "r²SCAN+rVV10": "1.2e0, 5.4e2, 6.2e5, 3.3e7", "PBEsol": "3.0e3, 2.8e5, 5.4e7, 1.1e9", "fastest_over_slowest": "2.5e3, 5.2e2, 86, 32"}}, "routes_in_r²SCAN+rVV10": {"barrier for hopping, in the easiest direction": "Routes of this height span the whole plane. On the corrected potential one of them has 12 moves, of 1.0, 1.4, 1.3, 0.3, 1.3, 1.4, 1.0, 0.6, 0.9, 0.6, 1.0 and 1.0 Å, and advances by (-3.6, -5.1) Å.", "barrier for exchange with a surface atom": "On the corrected potential the Ru atom that is pushed out ends 3.2 Å from where the adatom was, along [001]."}, "sites_and_saddles_in_r²SCAN+rVV10": {"lowest site": {"nearest_neighbours_A": "1 Ru at 2.37, 1 Ru at 2.38, 1 Ru at 2.43, 1 Ru at 2.49", "height_over_the_clean_slab's_outermost_atom_A": 1.2, "most_displaced_atom_of_the_slab": "Ru, by 0.96 Å, with its neighbours 1 Co at 2.38, 1 Mo at 2.49, 1 Ru at 2.52, 1 Mo at 2.57, 2 Ru at 2.68 Å", "adatom's_Bader_charge_e": 0.11, "adatom's_Hirshfeld_moment_muB": 2.15, "cell's_moment_muB": 2.99, "change_in_the_work_function_eV": 0.09, "atoms_around_the_adatom_A": "Co 0.00 0.00 0.00; Ru 1.59 -1.39 -1.09; Ru -1.55 -1.45 -1.06; Ru 1.40 1.59 -1.18; Ru -1.42 1.68 -1.16; Mo 0.64 -0.19 -3.10; Mo -2.10 -0.18 -3.13; Ru 0.05 -3.59 -1.20; Mo -0.21 2.35 -3.23; Ru 0.11 3.90 -1.21"}, "saddle of the hop": {"energy_over_the_lowest_site_eV": 0.529, "nearest_neighbours_A": "1 Ru at 2.30, 1 Ru at 2.35, 1 Ru at 2.41, 1 Ru at 2.68", "height_over_the_clean_slab's_outermost_atom_A": 1.06, "most_displaced_atom_of_the_slab": "Ru, by 1.21 Å, with its neighbours 1 Co at 2.30, 1 Ru at 2.39, 1 Mo at 2.48, 1 Ru at 2.58, 1 Mo at 2.67, 1 Mo at 2.82 Å", "adatom's_Bader_charge_e": 0.12, "adatom's_Hirshfeld_moment_muB": 1.98, "cell's_moment_muB": 2.14, "change_in_the_work_function_eV": 0.13, "adatom's_rough_share_of_the_motion_along_the_path": 0.33, "atoms_around_the_adatom_A": "Co 0.00 0.00 0.00; Ru -0.04 -2.06 -1.03; Ru 1.23 1.75 -0.98; Ru -1.66 1.40 -1.04; Ru 2.29 -0.93 -1.03; Mo 0.68 -0.14 -2.97; Ru -3.01 -1.17 -1.11; Mo -1.99 -0.25 -3.06; Mo -0.25 2.39 -3.04"}, "saddle of the exchange": {"energy_over_the_lowest_site_eV": 0.752, "nearest_neighbours_A": "1 Ru at 2.35, 1 Ru at 2.50, 1 Mo at 2.53, 1 Mo at 2.56, 1 Ru at 2.61, 1 Ru at 2.65", "height_over_the_clean_slab's_outermost_atom_A": 0.12, "most_displaced_atom_of_the_slab": "Ru, by 1.78 Å, with its neighbours 1 Co at 2.35, 1 Ru at 2.39, 1 Ru at 2.47, 1 Ru at 2.57 Å", "adatom's_Bader_charge_e": 0.02, "adatom's_Hirshfeld_moment_muB": 1.79, "cell's_moment_muB": 3.28, "change_in_the_work_function_eV": -0.06, "adatom's_rough_share_of_the_motion_along_the_path": 0.08, "atoms_around_the_adatom_A": "Co 0.00 0.00 0.00; Ru 1.44 1.40 1.21; Ru -2.50 0.09 -0.07; Mo 0.05 -1.30 -2.17; Mo -0.85 1.28 -2.05; Ru -1.25 -2.29 -0.17; Ru 1.46 -2.20 -0.15; Ru -0.11 2.96 -0.11; Mo 1.87 1.33 -2.04; Ru 3.07 0.20 -0.07; Mo -2.65 -1.31 -2.15; Mo 2.75 -1.28 -2.15; Ru -2.82 2.94 -0.19; Ru 2.62 3.16 -0.06"}, "end of the exchange": {"nearest_neighbours_A": "1 Mo at 2.46, 1 Ru at 2.48, 1 Ru at 2.64, 1 Ru at 2.66, 1 Mo at 2.71, 1 Ru at 2.72, 1 Mo at 2.73, 1 Ru at 2.81", "height_over_the_clean_slab's_outermost_atom_A": -0.01, "most_displaced_atom_of_the_slab": "Ru, by 2.00 Å, with its neighbours 1 Ru at 2.35, 1 Ru at 2.39, 1 Co at 2.48, 1 Ru at 2.52 Å", "place": "in the place of the atom that it pushed out", "adatom's_Bader_charge_e": 0.01, "adatom's_Hirshfeld_moment_muB": 1.8, "cell's_moment_muB": 2.85, "change_in_the_work_function_eV": 0.05, "atoms_around_the_adatom_A": "Co 0.00 0.00 0.00; Mo -0.39 -1.33 -2.04; Ru 1.16 1.83 1.21; Ru 0.99 -2.45 -0.05; Ru -2.63 0.39 -0.03; Mo -1.28 1.25 -2.03; Ru -0.96 2.54 0.05; Mo 1.37 1.33 -1.96; Ru -1.73 -2.21 -0.02; Ru 2.85 0.64 0.09; Mo 2.30 -1.21 -1.96; Mo -3.11 -1.24 -2.01; Ru 3.75 -1.66 0.12"}, "other site 1": {"energy_over_the_lowest_site_eV": 0.005, "place": "1.2 Å from a short bridge", "nearest_neighbours_A": "1 Ru at 2.37, 1 Ru at 2.38, 1 Ru at 2.43, 1 Ru at 2.49", "height_over_the_clean_slab's_outermost_atom_A": 1.19, "most_displaced_atom_of_the_slab": "Ru, by 0.69 Å", "adatom's_Bader_charge_e": 0.11, "adatom's_Hirshfeld_moment_muB": 2.15, "cell's_moment_muB": 2.95, "change_in_the_work_function_eV": 0.09, "atoms_around_the_adatom_A": "Co 0.00 0.00 0.00; Ru 1.59 -1.39 -1.08; Ru -1.56 -1.45 -1.06; Ru 1.41 1.59 -1.18; Ru -1.41 1.69 -1.15; Mo 0.64 -0.19 -3.09; Mo -2.09 -0.18 -3.13; Ru 0.06 -3.58 -1.19; Mo -0.20 2.35 -3.22; Ru 0.12 3.90 -1.20"}, "other site 2": {"energy_over_the_lowest_site_eV": 0.0, "nearest_neighbours_A": "2 Ru at 2.37, 1 Ru at 2.43, 1 Ru at 2.49", "height_over_the_clean_slab's_outermost_atom_A": 1.19, "most_displaced_atom_of_the_slab": "Ru, by 1.05 Å, with its neighbours 1 Co at 2.37, 1 Mo at 2.49, 1 Ru at 2.52, 1 Mo at 2.57, 2 Ru at 2.68 Å", "adatom's_Bader_charge_e": 0.11, "adatom's_Hirshfeld_moment_muB": 2.15, "cell's_moment_muB": 2.97, "change_in_the_work_function_eV": 0.09, "atoms_around_the_adatom_A": "Co 0.00 0.00 0.00; Ru 1.59 -1.39 -1.08; Ru -1.55 -1.45 -1.06; Ru 1.40 1.59 -1.18; Ru -1.42 1.69 -1.16; Mo 0.64 -0.19 -3.09; Mo -2.10 -0.18 -3.13; Ru 0.06 -3.58 -1.20; Mo -0.21 2.35 -3.22; Ru 0.12 3.90 -1.20"}, "other site 3": {"energy_over_the_lowest_site_eV": 0.001, "nearest_neighbours_A": "2 Ru at 2.38, 1 Ru at 2.43, 1 Ru at 2.50", "height_over_the_clean_slab's_outermost_atom_A": 1.21, "most_displaced_atom_of_the_slab": "Ru, by 0.78 Å", "adatom's_Bader_charge_e": 0.11, "adatom's_Hirshfeld_moment_muB": 2.16, "cell's_moment_muB": 3.04, "change_in_the_work_function_eV": 0.08, "atoms_around_the_adatom_A": "Co 0.00 0.00 0.00; Ru 1.58 -1.40 -1.10; Ru -1.55 -1.45 -1.08; Ru 1.39 1.59 -1.20; Ru -1.43 1.67 -1.18; Mo 0.62 -0.20 -3.11; Mo -2.10 -0.19 -3.15; Ru 0.05 -3.60 -1.21; Mo -0.22 2.35 -3.24; Ru 0.10 3.89 -1.22"}}, "clean_surface": {"work_function_eV": {"r²SCAN+rVV10": 4.5, "PBEsol": 4.57, "RPBE": 4.26}, "top_layer's_d_band_centre_from_the_Fermi_level_eV": {"r²SCAN+rVV10": {"Ru": -1.28}}}, "free_atom": {"moment_muB": {"r²SCAN+rVV10": 3.0, "PBEsol": 3.0, "RPBE": 3.0}}, "notes_on_the_results": {"doubts": ["At the lowest site one of the slab's atoms has moved by 1.0 Å, so the adatom is partly embedded or the surface has buckled under it.", "At the lowest site an atom far from the adatom has moved by 0.4 Å, so its energy probably depends on the cell's size.", "At the saddle of the hop an atom far from the adatom has moved by 0.4 Å, so its energy probably depends on the cell's size."]}, "run_times": ["r²SCAN+rVV10 relaxation of a bulk metal in the DFT code (1 atoms): 9 s on 8 vCPUs (AMD EPYC).", "r²SCAN+rVV10 relaxation of a clean slab (64 atoms): 2,181 s on 16 vCPUs (AMD EPYC).", "search for sites and paths on the learned potential PET-OMat-S v1.0.0 (65 atoms): 1,956 s on 8 vCPUs (AMD EPYC).", "r²SCAN+rVV10 single points that steer the search in the DFT code, 36 runs (65 atoms): 245 to 1,700 s each on 16 vCPUs (AMD EPYC, AMD EPYC 9755, Intel Xeon, Intel Xeon 6975P-C).", "search for sites and paths on the learned potential PET-OMat-S v1.0.0, corrected to the DFT points so far, 7 runs (65 atoms): 516 to 2,530 s each on 16 vCPUs (AMD EPYC, Intel Xeon).", "r²SCAN+rVV10 points that settle a minimum, and its search for lower states, in the DFT code, 10 runs (65 atoms): 781 to 5,804 s each on 16 vCPUs (AMD EPYC, AMD EPYC 9755, Intel Xeon, Intel Xeon 6975P-C, Intel Xeon Platinum 8488C).", "r²SCAN+rVV10 points that settle a saddle, and its search for lower states, in the DFT code, 13 runs (65 atoms): 993 to 4,377 s each on 16 vCPUs (AMD EPYC, Intel Xeon, Intel Xeon 6975P-C).", "r²SCAN+rVV10 single point of a clean slab, with the search for lower states, in the DFT code (64 atoms): 605 s on 16 vCPUs (Intel Xeon).", "r²SCAN+rVV10 states of a free atom in the DFT code (1 atoms): 152 s on 8 vCPUs (AMD EPYC).", "PBEsol relaxation of a bulk metal in the DFT code (1 atoms): 7 s on 8 vCPUs (AMD EPYC).", "PBEsol relaxation of a clean slab, 2 runs (64 atoms): 27 to 197 s each on 16 vCPUs (AMD EPYC).", "PBEsol single point of a clean slab, with the search for lower states, in the DFT code (64 atoms): 321 s on 16 vCPUs (AMD EPYC).", "PBEsol states of a free atom in the DFT code (1 atoms): 26 s on 8 vCPUs (AMD EPYC).", "PBEsol points that settle a saddle, and its search for lower states, in the DFT code, 7 runs (65 atoms): 479 to 2,188 s each on 16 vCPUs (AMD EPYC, Intel Xeon).", "PBEsol points that settle a minimum, and its search for lower states, in the DFT code, 3 runs (65 atoms): 318 to 841 s each on 16 vCPUs (AMD EPYC, Intel Xeon).", "RPBE relaxation of a bulk metal in the DFT code (1 atoms): 7 s on 8 vCPUs (AMD EPYC).", "RPBE relaxation of a clean slab, 2 runs (64 atoms): 29 to 216 s each on 16 vCPUs (AMD EPYC).", "RPBE single point of a clean slab, with the search for lower states, in the DFT code (64 atoms): 323 s on 16 vCPUs (AMD EPYC).", "RPBE states of a free atom in the DFT code (1 atoms): 30 s on 8 vCPUs (AMD EPYC).", "RPBE points that settle a saddle, and its search for lower states, in the DFT code, 7 runs (65 atoms): 643 to 1,636 s each on 16 vCPUs (AMD EPYC, Intel Xeon).", "RPBE points that settle a minimum, and its search for lower states, in the DFT code, 3 runs (65 atoms): 393 to 1,184 s each on 16 vCPUs (AMD EPYC, Intel Xeon)."]}